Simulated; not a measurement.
{"formula": "FeRh5Ir2", "space_group": "I4/mmm", "property": "magnetocrystalline anisotropy and orbital moments", "method": {"name": "r²SCAN with spin–orbit coupling, in the projected form, by second variation, summed by tetrahedra", "program": "dft", "known_error": "On 20 ferromagnetic metals in our tests, given their measured structures and orders, it had the measured easy direction for 16 and the anisotropy constant within a factor of two for 10, but another order can reverse its sign. r²SCAN has no unique form for spins that can tilt. On 60 random magnets with small cells, in the DFT code but with smearing, older PAW data and coarser k-meshes, the spin–orbit part in its multicollinear form, which we trust less, differed from the projected form's by a median of 21%, and had the other sign for 6. In the projected form, second variation came within 10% of self-consistent runs for 56 of the 58 of those that had both."}, "notes": ["These values belong to the calculated collinear order, which may well not be the real one, and another order would have others.", "In the calculated order, spins are opposed in half of the Fe–Fe pairs at 3.80 Å and in all at 5.37 Å. The real crystal's pattern can be another.", "The anisotropy is for 0 K, and includes the dipolar energy. We haven't tested the orbital moments against measurements.", "An element's sites are numbered as they come in the structure.", "The remaining notes are on the crystal's structure and ground state.", "r²SCAN puts the magnetic metals Cr, Fe and Co too low in energy beside many of their compounds, so one that has been made can seem unstable, most of all where that element is among its competing phases.", "A non-collinear magnetic order, of which none was calculated, may be lower.", "r²SCAN can give a metal moments that are too large, or that the real one lacks, and can choose the wrong order."], "caution": "Some of these results are doubtful; see the notes after them.", "values": {"anisotropy_constant_MJ_per_m3": 0.44, "anisotropy_energy_meV_per_magnetic_atom": 0.3, "easy_axis": "[0 1 0.13]", "hard_axis": "[0 1 −0.48]", "direction_is_clear_of_the_k_point_error": true, "orbital_moments_μB": {"spins along [0 1 0.13]": {"Fe": 0.056, "Rh2": 0.006, "Ir": 0.008}, "spins along a": {"Fe": 0.047, "Rh2": 0.007, "Ir": 0.002}}}, "structure": {"cell": {"a": 3.798, "c": 15.24}, "sites": [["Fe", "2a", 0, 0, 0], ["Rh", "2b", 0, 0, 0.5], ["Rh", "8g", 0, 0.5, 0.1253], ["Ir", "4e", 0, 0, 0.2508]], "relaxed_in": "r²SCAN", "starting_structure": "a calculated one from the Alexandria database"}, "ground_state": {"method": "r²SCAN", "program": "dft", "energy_above_hull_meV_per_atom": 30, "magnetic_order": "antiferromagnetic", "kind_of_order_is_decided_in_this_method": false}, "notes_on_the_results": {"notes": ["Spin–orbit coupling is added to the collinear state by second variation. In r²SCAN the spin moments within atomic spheres are Fe ±3.39, Rh2 ±0.04 μB.", "The easiest direction is [0 1 0.13]. Spins along a cost 0.299 meV per magnetic atom more, and along [0 1 −0.48], the hardest, 0.331. The barrier between the first two is K = 0.44 MJ/m³, to within about 0.10 from the k-points and how they are summed. The order has less symmetry than the crystal, and this is for the domain whose spins are reversed by the shortest step along b and kept by that along a.", "In meV per magnetic atom, the energy along a less that along [0 1 0.13] is made of +0.211 from spin–orbit coupling in second variation with smearing, +0.137 from removing the smearing and −0.049 from the dipolar fields between the atoms (without a sample's shape). Half the change in each element's spin–orbit energy is Fe +0.092, Rh −0.675, Ir +0.847. That splits what two elements cause together equally between them, and would add up to the first part if second order were exact. The shares leave out what removing the smearing adds, so they are at best a rough guide to which element causes the anisotropy.", "Orbital moments are means over a site's atoms, projected on orthogonalised (Löwdin) atomic orbitals, in second variation, and positive where parallel to the atom's spin.", "The elements' parts nearly cancel, so second variation may be far off a self-consistent result.", "The dipolar part is summed over the spin density of the run without spin–orbit coupling. It leaves out each atom's field on itself, taking an atom to be all the points that lie nearest to it.", "In its projected form, r²SCAN sees the spin density only along the direction that is being tested, so a tilt of the spins away from that direction has no exchange field.", "By the DFT code's own check, second variation's spin–orbit part may be off even in sign, through terms of higher order in the coupling or too coarse a k-mesh.", "The finest k-mesh has 5,400 points. The directions' energies are summed on it by tetrahedra, which have no smearing but converge more slowly with the k-mesh. The density, the spin and orbital moments and the elements' shares have a Gaussian smearing of 0.1 eV. The PAW data and the cutoff, of 627 eV, are the defaults of the DFT code.", "The remaining notes are on the crystal's structure and ground state.", "The magnetic order is undecided, since the lowest states are too close to rank with confidence."]}, "run_times": {"this_property": ["r²SCAN single point (16 atoms, 200 k-points, spin-polarised): 54 s on 16 vCPUs (Intel Xeon).", "NumPy and SciPy, dipolar sum over the spin density: 7 s on 16 vCPUs (Intel Xeon).", "r²SCAN single point with force-theorem magnetic anisotropy, continued from the converged state, 2 runs (16 atoms, 200 k-points, spin-polarised): 13 min (1,600-point k-mesh for the non-self-consistent bands) and 32 min (5,400-point k-mesh for the non-self-consistent bands) on 16 vCPUs (Intel Xeon).", "Together these used 12 vCPU-hours."]}}